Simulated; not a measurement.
{"formula": "CaMnAl4SiO3(PO4)3(OH)5", "space_group": "C2/m", "property": "orbital make-up of the electronic states", "method": {"name": "r²SCAN+U (U = 1.7 eV on Mn), with Löwdin's projections of the states", "program": "our DFT code", "known_error": "In our tests on eleven compounds of Cr to Ni, VASP's U, which acts on other orbitals than our DFT code's, gave the d states 1 to 9 points more of the valence edge, in one made the lowest empty state another band's, and moved the d states' centre up by up to 0.4 eV and the anion's p down by up to 0.6 in the five where those were compared, while another choice of orbitals often changes a share by 10 to 60% of itself."}, "notes": ["Our DFT code projects the states on free atoms' orbitals, made orthogonal by Löwdin's method, and our own script averages over energy, so counts and shares are approximate.", "A shell's centre is the mean energy of the middle 80% of its filled states, over all its element's atoms, and its marks are the means around their 10% and 90% points. Its count includes its share of the bonds, so a formally empty shell has one too.", "What a shell has below the lowest energy that is counted, as in the 2s bands of N, O and F, is left out, so its count can be short.", "Energies are from the valence-band top, and states are counted down to −12 eV. A shell may have gaps between its marks, so its centre is a mean and needn't be a level. Weight in a distant band can pull a mark far out, and the centre too.", "The U lowers the filled states of the shell that it acts on and raises the empty ones, so these figures depend on its size.", "The shares of the highest filled and the lowest empty state are means over any states that are degenerate with them. Those within 0.3 eV can differ, since a flatter band nearby can outweigh that state.", "The rest of the states lies in shells that aren't named, such as most elements' outer s, or in no orbital, as between the atoms. At the lowest empty state it is so large that the named shells are a poor description. Most metals' empty p shells aren't projected on, so their neighbours' counts and shares take in part of that weight.", "The empty d shell of Ca is projected on for the shares, and not for the counts.", "The d shell of Ca is wide enough to take in part of the neighbours' states, so its weight in the filled states can be too high.", "The remaining notes are on the crystal's structure and ground state.", "In our tests on oxides of divalent Mn or Ni, the gap in r²SCAN with a U was mostly too narrow, by up to 1.8 eV.", "r²SCAN+U can choose the wrong magnetic order, or give one to a crystal that really has none."], "structure": {"cell": {"a": 17.171, "b": 11.471, "c": 7.319, "beta": 113.78}, "sites": [["Ca", "4g", 0, 0.2424, 0], ["Mn", "4i", 0.2134, 0, 0.9474], ["Al", "8j", 0.1176, 0.3714, 0.7707], ["Al", "8j", 0.1322, 0.1337, 0.4978], ["H", "4i", 0.173, 0, 0.3024], ["H", "4i", 0.31, 0, 0.6263], ["H", "4i", 0.3614, 0, 0.9374], ["H", "8j", 0.046, 0.2903, 0.4536], ["Si", "4i", 0.4479, 0, 0.6628], ["P", "4i", 0.0337, 0, 0.7669], ["P", "8j", 0.2097, 0.2457, 0.194], ["O", "4i", 0.0929, 0, 0.6462], ["O", "4i", 0.0957, 0, 0.9849], ["O", "4i", 0.1776, 0, 0.4383], ["O", "4i", 0.3473, 0, 0.0564], ["O", "4i", 0.3674, 0, 0.7298], ["O", "4i", 0.4056, 0, 0.418], ["O", "8j", 0.0043, 0.3835, 0.7548], ["O", "8j", 0.0228, 0.1094, 0.2828], ["O", "8j", 0.0885, 0.2585, 0.5779], ["O", "8j", 0.1384, 0.2684, 0.9863], ["O", "8j", 0.1639, 0.2241, 0.3307], ["O", "8j", 0.2306, 0.1474, 0.7391], ["O", "8j", 0.2376, 0.3617, 0.8151]], "relaxed_in": "r²SCAN+U (U = 1.7 eV on Mn)", "starting_structure": "a calculated one from the Materials Project"}, "values": {"filled_shells": {"Mn 3d": {"electrons_per_atom": 5.2, "centre_eV": -2.01, "lower_mark_eV": -4.6, "upper_mark_eV": -0.3}, "Al 3p": {"electrons_per_atom": 0.7, "centre_eV": -5.78, "lower_mark_eV": -8.7, "upper_mark_eV": -3.3}, "H 1s": {"electrons_per_atom": 0.3, "centre_eV": -7.13, "lower_mark_eV": -8.6, "upper_mark_eV": -5.0}, "Si 3p": {"electrons_per_atom": 0.9, "centre_eV": -5.21, "lower_mark_eV": -7.7, "upper_mark_eV": -3.0}, "P 3p": {"electrons_per_atom": 1.1, "centre_eV": -6.38, "lower_mark_eV": -7.8, "upper_mark_eV": -3.8}, "O 2p": {"electrons_per_atom": 5.1, "centre_eV": -3.98, "lower_mark_eV": -7.6, "upper_mark_eV": -1.7}}, "shares_within_0.3_eV_of_the_valence_band_top_percent": {"Mn 3d": 51, "O 2p": 44, "P 3p": 1, "the rest": 4}, "shares_within_0.3_eV_of_the_conduction_band_bottom_percent": {"Mn 3d": 90, "O 2p": 2, "P 3p": 1, "Ca 3d": 1, "the rest": 6}, "shares_of_the_highest_filled_state_percent": {"Mn 3d": 51, "O 2p": 45, "P 3p": 1, "the rest": 4}, "shares_of_the_lowest_empty_state_percent": {"H 1s": 8, "Ca 3d": 4, "Mn 3d": 2, "O 2p": 2, "the rest": 84}}, "ground_state": {"method": "r²SCAN+U", "program": "our DFT code", "energy_above_hull_meV_per_atom": 0, "magnetic_order": "antiferromagnetic"}, "run_times": {"this_property": ["Our DFT code, r²SCAN+U single point with density of states, 2 runs (70 atoms, 36 k-points, 324-point k-mesh for the density of states, spin-polarised): 12 to 14 min each on 16 vCPUs (AMD EPYC).", "Of these, the runs added for the analysis of the shells (methods run: r²SCAN+U) used 3.7 vCPU-hours.", "Of these, the runs added for the analysis of the band edges (methods run: r²SCAN+U) used 3.3 vCPU-hours.", "A calculation may also rest on runs that weren't added for it."]}}